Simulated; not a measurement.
{"formula": "MgBeSe2", "space_group": "I-42d", "property": "point defect", "of": {"defect": "Li on Be's site"}, "method": {"name": "r²SCAN supercell at one k-point, searched from several starting structures in PBEsol, corrected for its size, and set against HSE06's band edges", "program": "VASP 6.6.1, with our DFT code for the band edges and the permittivity, and pydefect 0.10.1 for the correction", "known_error": "Twenty-four acceptors' levels were 0.26 eV from measured ones on average, and mostly too deep, and localised holes were up to 0.8 eV too deep; formation energies were 0.5 eV off for Schottky and Frenkel pairs, nearly all in halides, and a like calculation of neutral oxygen vacancies was 0.8 eV off."}, "notes": ["Charges from +3 to −1 were calculated, in a supercell of 48 atoms whose images lie 10.4 Å apart. There, at one mean-value k-point, away from Γ, VASP relaxed 18 defect structures with PBEsol, and then, with r²SCAN, the best at each charge that the defect held. A relaxation stops, often at its first step in the second functional, once it is predicted to gain under 4 meV more in the first or 8 meV in the second, and that gain is counted. One that runs out of steps may have up to 50 meV left. The size correction (after Kumagai and Oba) uses a static permittivity of 7.5 to 7.7 by axis.", "The remaining notes are on the crystal's structure and ground state.", "The gap in r²SCAN is typically 20 to 30% too narrow, by our tests."], "caution": "Some of these results are doubtful; see the notes after them.", "values": {"host_band_gap_eV": 3.65, "stable_charges": [0, -1], "further_charges_may_be_stable": true, "transition_levels": [{"charges": "0/-1", "above_valence_band_eV": 0.81, "below_conduction_band_eV": 2.84, "kind": "hole localised at the defect"}], "formation_energy_with_fermi_level_at_valence_band_top_eV": {"+1": 1.22, "0": 0.99, "-1": 1.8}, "formation_energy_with_fermi_level_in_mid_gap_eV": -0.02, "growth_for_these_energies": {"favours_the_defect": "most", "chemical_potentials_from_elements_at_0_K_eV": {"Li": -2.13, "Be": -1.84}, "in_equilibrium_with": ["the phases into which the crystal would decompose, in its place", "solid BeSe from the Materials Project", "solid MgSe from the Materials Project", "solid Li₂Se from the Materials Project", "solid MgSe₂ from the Materials Project"]}, "unpaired_electrons": {"0": 1, "-1": 0}, "capture_of_a_carrier": {"charge_before": 0, "captures": "electron", "zero_phonon_line_eV": 2.84, "relaxation_energy_eV": 0.49, "mean_phonon_energy_meV": 38, "huang_rhys_factor": 12.9, "classical_barrier_to_nonradiative_capture_eV": 2.8, "emission_peak_if_radiative_eV": 2.35, "emission_width_at_300_K_eV": 0.41}}, "structure": {"cell": {"a": 5.644, "c": 10.715}, "sites": [["Mg", "4a", 0, 0, 0], ["Be", "4b", 0, 0, 0.5], ["Se", "8d", 0.2962, 0.25, 0.125]], "relaxed_in": "r²SCAN", "starting_structure": "a calculated one from the Alexandria database"}, "ground_state": {"method": "r²SCAN", "program": "our DFT code", "energy_above_hull_meV_per_atom": 44, "magnetic_order": "none"}, "notes_on_the_results": {"notes": ["Aligned by the mean electrostatic potential, HSE06's valence-band top lies 0.34 eV below r²SCAN's, and its conduction-band bottom 0.06 eV above r²SCAN's, whose gap is 3.26 eV with the supercell's settings. Unless it is said below, a deep level stays put while those edges move, so its depth changes by that edge's shift.", "At the level (0/−1) the hole is localised on a single Se (one with 1 Be, 1 Li and 2 Mg neighbours). Its energy is taken from the orbital that it empties, in the distorted cell with that orbital filled, since r²SCAN would spread it out, and moves with the valence-band top from r²SCAN to HSE06. It isn't known whether the defect can turn positive, since no starting structure put a second hole into the first one's distortion.", "At a charge of −1, it has 4 Se at 2.45 Å, where Be had 4 Se at 2.26 Å. At a charge of 0 the defect has the localised hole. 53% of its orbital is on one Se, with 24% in all on two more Se nearby. The first Se's bond to Be, of 2.20 Å, lengthens by 0.03 Å, its bond to Li, of 2.45 Å, lengthens by 0.26 Å, and its 2 bonds to Mg, of 2.51 Å, lengthen by 0.08 Å. The Se moves 0.25 Å relative to those neighbours.", "At a charge of +1 it or the atoms near it can rearrange, but the best such structure that was found misses being stable by 0.22 eV where it comes nearest: it has 4 Se at 2.32 to 2.58 Å, where Be had 4 Se at 2.26 Å, and lies 0.6 Å off the site, and one Se atom has moved 1.0 Å off its site, and two Se have formed a bond of 2.45 Å.", "These energies put the crystal 44 meV per atom above its competing phases of other formulas, so it is taken as level with them, which narrows the chemical potentials' range or fixes them.", "At a charge of 0 the defect can capture an electron from the conduction-band bottom, which frees 2.84 eV. The atoms then move, by 2.9 amu^½ Å in mass-weighted distance, and give 0.49 eV to phonons, so the emission peaks at 2.35 eV. Of that relaxation, 0.12 eV is the correction for the cell's size, mostly for the ions' polarisation beyond it. The motion and its forces are only those within the cell. By the forces that set off that motion, the phonons' mean energy is 38 meV, and so the Huang–Rhys factor is 13. That makes the band 0.32 eV wide at half its height in the cold, and 0.41 eV at 300 K. The two states' parabolas cross 2.8 eV up, which is the classical barrier to capture without light. Any error in HSE06's gap passes into these energies. Stiff modes rule the phonons' mean energy, so the Huang–Rhys factor is a lower bound. In our tests in GaN, this method's emission peaks were 0.15 to 0.9 eV too low.", "With the Fermi level less than 1.85 eV below the conduction-band bottom its energy is below zero, so it would form until it had pushed the Fermi level back.", "Only the nearest neighbours are listed, so longer bonds may be left out. HSE06 often makes so wide a gap too narrow, by a few tenths of an eV or, in the widest, by over 2 eV, so levels may lie further from one edge or both than is given, and one just inside the true gap may be missed. The edges' error also passes into the formation energies of charged states, and of those with a shallow or localised carrier."]}, "run_times": {"this_property": ["Our DFT code, r²SCAN single point (8 atoms, 75 k-points): 3 s on 4 vCPUs (Intel Xeon 6975P-C).", "Our DFT code, HSE06 single point with band energies (8 atoms, 32 k-points, bands at 1 k-point): 23 s on 16 vCPUs (AMD EPYC).", "Our DFT code, r²SCAN single point with band energies (8 atoms, 5×5×5 k-mesh, bands at 4 k-points): 10 s on 4 vCPUs (AMD EPYC).", "Our DFT code, r²SCAN DFPT Γ-point phonons, permittivity and Born charges with their ground state (8 atoms, 75 k-points, further k-points of its own for the field's response): 20 s on 16 vCPUs (AMD EPYC).", "pydefect, finite-size charge corrections, 24 runs: 2 to 5 s each on 4 vCPUs (AMD EPYC), summing to 74 s.", "Its runs, timed or not, include those on the perfect crystal, and any on an element, but not those behind its hull of competing phases."]}}